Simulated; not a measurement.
{"material": "amorphous Sc₂O₃", "defect": "P in place of Sc", "method": "These results are calculated by density functional theory, in the hybrid HSE06 unless a key names another functional. The film is modelled by 6 periodic cells, with no surface, which were chosen from 11 for a low energy and a wide gap. First the learned potential PET-MAD-S 1.6 quenched them from the melt at about 300 K/ps, with springs to keep hot anions from pairing. r²SCAN then aged each by keeping whichever of over 100 local disturbances lowered it, and r²SCAN+rVV10 relaxed it to zero stress. Plain r²SCAN then relaxed its atoms once more. Each site is a random Sc atom of a cell. The film only relaxes about the defect, and isn't melted or annealed with it, so an impurity that was there during growth may be bonded otherwise. Our plane-wave PAW DFT code relaxed each charge at fixed volume and spin, first in r²SCAN (500 eV) from distorted starts and from the neighbouring charges' structures, and then in HSE06 (450 eV) from the best of those, at Γ. Spin–orbit coupling and zero-point motion are left out. Charged cells have Kumagai and Oba's correction, and vertical levels that of Gake et al., both in our own code, with the film's dielectric constants from perturbation theory in r²SCAN, at Γ in one to three of its cells.", "known_error": "In our tests, mostly on vacancies, H and main-group guests in oxides and nitrides, a site's thermodynamic level in HSE06 moved by 0.05 eV in VASP at the same structures (root mean square), by 0.2 in a cell four times as large, and by 0.2 with 60% more starts, which moved a mean of six sites by 0.1. Most hardly moved, and a few by 1 eV or more. Those starts moved HSE06's vertical levels by 0.4 eV, and formation energies in both HSE06 and r²SCAN by 0.2, apart from two sites in Si₃N₄. Where we compared them, HSE06's gaps of such cells lay from about 1.5 eV under measured ones (SiO₂ and AlN) to about 1 over (Nb₂O₅), so whether a level near an edge is in a real film's gap isn't settled.", "check_against_measurements": "In HSE06, eleven vertical levels in amorphous oxides were 0.9 eV from measured absorption, photoemission and detrapping energies (root mean square), which misses our bar of 0.6, though an absorption also has the attraction that these leave out. The error in a change was 1.2 eV, against 2.1 for predicting none. HSE06's thermodynamic levels in two silicate glasses failed against redox potentials in melts: under 80% of pairs were in order, and changes were worse than predicting none. A melt compensates each charge and these cells don't, and the errors follow the defect's charge, by about 1 eV for each unit.", "definitions": "A level is the Fermi level at which two relaxed charges are equal in energy, whatever barrier lies between them. A vertical level keeps the atoms of its first charge, and has no attraction between electron and hole. Each method's edges are its own highest filled and lowest empty levels of the same cell with nothing added. They can be tail states, and they and the film's own traps can lie on the miscoordinated atoms that a fast quench leaves. U is the level at which a charge gains an electron less that at which it loses one. It is given only at sites where every carrier is on or beside the defect, and the spin on the P changes in both steps with no bond between anions made or broken, so its mean needn't be the difference of the mean levels. A carrier counts as spread if under about half of it lies in a sphere of 15 atoms' volume. So small a cell can't hold a shallow, hydrogen-like state. A state with no unpaired electron is spin-restricted. Each method has its own state of each charge, which is the lowest that it found, except that one with a spread carrier has to be 0.7 eV lower to count, and one with a carrier trapped elsewhere 0.5 eV. Charges that weren't tried can be lower, as the film itself can trap further carriers. A bond is any contact within 0.45 Å of the covalent radii's sum that no third atom bridges at over 80°. Formation energies have the Fermi level at the method's own valence edge, and exchange atoms with black P and hcp Sc. They leave out what the glass itself gained, where undoing the defect shows a gain. If the P held all the change, its formal valence would be the charge plus 3. An atom's spin or share is that in its Voronoi cell.", "charges_tried": ["+2", "+1", "0", "−1"], "site": "3 of 6", "place_angstrom": [1.43, 8.18, 3.07], "bonds_of_the_Sc_that_was_there_in_r2scan": "O at 2.08, O at 2.11, O at 2.11, O at 2.12, O at 2.21, O at 2.22 Å", "the_host_cells_atoms_by_number_of_bonds_in_r2scan": {"O": {"3": 7, "4": 50, "5": 6}, "Sc": {"5": 7, "6": 29, "7": 6}}, "structure_before_relaxing_made_from_the_r2scan_host": {"lattice_angstrom": [[10.972, 0.239, -0.041], [0.236, 10.695, 0.01], [-0.048, 0.009, 10.808]], "positions_angstrom": {"O1": [4.18, 3.76, 8.28], "O2": [5.96, 6.38, 5.42], "O3": [0.23, 6.99, 4.33], "O4": [0.62, 2.57, 6.99], "O5": [9.85, 4.39, 8.11], "O6": [0.27, 7.98, 7.55], "O7": [0.22, 4.17, 4.36], "O8": [7.71, 6.17, 3.17], "O9": [1.71, 3.65, 9.35], "O10": [9.76, 1.34, 1.84], "O11": [8.09, -0.69, 7.94], "O12": [7.61, 0.47, 4.57], "O13": [7.88, 9.4, 2.67], "O14": [1.5, 1.31, 2.19], "O15": [1.94, 10.64, 6.9], "O16": [4.22, 0.92, 4.02], "O17": [9.3, 4.05, 2.15], "O18": [-0.25, 9.26, 2.39], "O19": [7.07, 4.14, 0.46], "O20": [6.58, 1.28, 6.84], "O21": [6.93, 5.18, 7.94], "O22": [2.82, 6.62, 3.83], "O23": [0.93, 1.33, 10.35], "O24": [1.37, 5.54, 7.01], "O25": [4.03, 7.01, 0.28], "O26": [11.72, 9.63, -0.66], "O27": [4.0, 6.42, 8.24], "O28": [6.54, 8.11, 7.61], "O29": [1.69, 6.77, 1.56], "O30": [8.19, 8.28, 5.46], "O31": [10.54, 9.99, 5.22], "O32": [5.22, 7.27, 2.76], "O33": [5.82, 3.65, 5.78], "O34": [2.28, 9.43, 1.46], "O35": [6.67, 1.41, 1.3], "O36": [9.64, 6.09, 6.08], "O37": [5.17, 10.01, 1.73], "O38": [3.79, 4.3, 0.58], "O39": [10.69, 11.37, 8.3], "O40": [10.3, 1.82, 4.45], "O41": [3.21, 4.38, 5.56], "O42": [4.7, 4.45, 3.07], "O43": [3.5, 8.24, 6.4], "O44": [3.96, 1.74, 12.04], "O45": [5.71, 9.26, 9.97], "O46": [1.3, 6.37, 9.72], "O47": [8.92, 2.56, 9.82], "O48": [8.96, 7.36, 8.43], "O49": [3.56, 0.89, 9.41], "O50": [3.49, 1.9, 6.35], "O51": [9.5, 5.49, 10.38], "O52": [1.06, 3.85, 1.47], "O53": [8.34, 4.19, 4.85], "O54": [7.43, 7.45, 0.47], "O55": [6.28, 1.52, 9.4], "O56": [2.64, -1.31, 4.02], "O57": [9.92, 6.72, 1.88], "O58": [9.0, 9.52, 10.46], "O59": [2.86, 8.79, 9.02], "O60": [5.72, 9.3, 4.69], "O61": [5.0, 10.31, 7.2], "O62": [8.97, 2.26, 6.78], "O63": [6.28, 2.6, 3.51], "Sc64": [11.25, 5.75, 11.49], "Sc65": [3.24, 5.11, 9.64], "Sc66": [3.38, 10.79, 2.51], "Sc67": [5.12, 5.11, 7.04], "Sc68": [10.87, 2.71, 8.92], "Sc69": [2.15, 8.03, 10.79], "Sc70": [5.54, 8.17, 0.94], "Sc71": [7.47, 2.34, 5.36], "Sc72": [6.38, 11.13, 3.12], "Sc73": [3.35, -0.17, 5.74], "Sc74": [2.03, 10.66, 8.92], "Sc75": [9.13, 8.59, 1.39], "Sc76": [4.24, 7.82, 4.6], "Sc77": [8.17, 4.42, 9.31], "Sc78": [-0.04, 2.64, 2.84], "Sc79": [10.2, 9.48, 8.8], "Sc80": [10.64, 6.22, 8.31], "Sc81": [-0.76, 7.9, 5.8], "Sc82": [5.21, 0.51, -0.06], "Sc83": [6.48, 4.84, 4.14], "Sc84": [7.56, 8.52, 9.39], "Sc85": [4.33, 2.88, 4.68], "Sc86": [2.22, 7.37, 7.64], "Sc87": [1.61, 5.48, 4.97], "Sc88": [9.98, 3.91, 6.11], "Sc89": [9.64, 5.66, 3.78], "Sc90": [8.02, 1.26, 8.33], "Sc91": [7.74, 6.69, 6.81], "Sc92": [9.41, 0.14, 3.63], "Sc93": [11.11, 11.64, 6.27], "Sc94": [8.35, 2.48, 0.98], "Sc95": [6.69, -0.76, 6.32], "Sc96": [8.23, 5.66, 1.2], "Sc97": [5.38, 3.2, 1.54], "Sc98": [2.4, 3.46, 7.21], "Sc99": [3.68, 5.93, 2.04], "Sc100": [4.72, 8.59, 8.21], "Sc101": [2.25, 2.61, 11.27], "Sc102": [7.01, 8.0, 3.85], "Sc103": [4.85, 1.64, 7.94], "Sc104": [0.61, 10.67, 1.03], "P105": [1.43, 8.18, 3.07]}}, "gap_in_hse06_ev": 5.31, "gap_in_r2scan_ev": 3.99, "levels": [{"charges": "+2/+1", "above_valence_edge_in_hse06_ev": 4.58, "below_conduction_edge_in_hse06_ev": 0.73, "above_valence_edge_in_r2scan_ev": 3.64, "notes_on_hse06": ["Here a carrier lies mainly on the film's atoms beyond the defect's first neighbours at charge +1, in a trap that the film has anyway or that the defect made."]}, {"charges": "+1/0", "above_valence_edge_in_hse06_ev": 2.73, "below_conduction_edge_in_hse06_ev": 2.58, "above_valence_edge_in_r2scan_ev": 2.2, "notes_on_hse06": ["Here a carrier lies mainly on the film's atoms beyond the defect's first neighbours at charge +1, in a trap that the film has anyway or that the defect made."]}, {"charges": "0/−1", "above_valence_edge_in_hse06_ev": 4.6, "below_conduction_edge_in_hse06_ev": 0.71, "above_valence_edge_in_r2scan_ev": 3.63}, {"charges": "+2/0", "above_valence_edge_in_hse06_ev": 3.66, "below_conduction_edge_in_hse06_ev": 1.65, "above_valence_edge_in_r2scan_ev": 2.92}], "vertical_levels": [{"from_charge": "0", "to_charge": "+1", "above_valence_edge_in_hse06_ev": 0.43, "below_conduction_edge_in_hse06_ev": 4.88}, {"from_charge": "−1", "to_charge": "0", "above_valence_edge_in_hse06_ev": 1.73, "below_conduction_edge_in_hse06_ev": 3.58}], "states_in_hse06": [{"charge": "+2", "unpaired_electrons": 0, "lowest_of_the_charges_tried_at_fermi_levels": "below 3.66 eV", "formation_energy_in_r2scan_ev": 0.72, "correction_included_in_hse06_ev": 0.09, "bonds_of_the_added_P": "O at 1.54, O at 1.56, O at 1.57, O at 1.57 Å", "unpaired_electrons_tried_in_either_method": [0], "starts": {"HSE06": 1, "r²SCAN": 12}, "largest_force_ev_per_angstrom": 0.038, "relaxed_positions_of_atoms_that_moved_over_0.15_angstrom": {"O3": [0.64, 7.39, 4.3], "O8": [7.59, 6.08, 3.17], "O11": [8.14, -0.78, 7.82], "O13": [8.21, 9.42, 2.64], "O16": [4.04, 0.76, 4.02], "O18": [0.11, 9.2, 2.61], "O22": [3.07, 6.31, 3.96], "O25": [3.87, 7.03, 0.35], "O26": [11.14, 9.16, -0.13], "O29": [1.56, 7.24, 1.94], "O34": [2.5, 9.89, 0.75], "O36": [9.69, 6.13, 5.85], "O41": [2.87, 4.01, 5.33], "O42": [4.83, 4.41, 2.96], "O43": [3.46, 8.36, 6.23], "O46": [1.25, 6.31, 9.97], "O56": [2.23, -1.64, 3.52], "O58": [8.67, 9.74, 10.34], "O59": [2.67, 8.81, 8.96], "O63": [6.15, 2.46, 3.68], "Sc64": [11.16, 5.82, 11.62], "Sc66": [3.37, 10.83, 2.31], "Sc74": [2.19, 10.78, 8.92], "Sc75": [9.29, 8.69, 1.14], "Sc76": [4.41, 7.62, 4.62], "Sc80": [10.71, 6.23, 8.44], "Sc85": [4.26, 2.72, 4.7], "Sc86": [2.21, 7.46, 7.47], "Sc89": [9.43, 5.46, 3.77], "Sc102": [7.16, 8.06, 3.68], "P105": [1.23, 8.23, 3.12]}}, {"charge": "+1", "unpaired_electrons": 1, "carriers": "some trapped elsewhere in the film", "formation_energy_in_r2scan_ev": 4.35, "correction_included_in_hse06_ev": 0.0, "bonds_of_the_added_P": "O at 1.54, O at 1.56, O at 1.56, O at 1.57 Å", "atoms_with_most_spin": [{"atom": "Sc86", "spin": 0.33, "from_the_added_atom_angstrom": 4.5, "bonds": "O at 2.06, O at 2.06, O at 2.09, O at 2.13, O at 2.18 Å"}, {"atom": "Sc87", "spin": 0.31, "from_the_added_atom_angstrom": 3.4, "bonds": "O at 1.97, O at 1.99, O at 2.10, O at 2.16, O at 2.34 Å"}], "other_minima": [{"uncorrected_energy_over_this_in_hse06_ev": 0.07, "unpaired_electrons": 1}, {"uncorrected_energy_over_this_in_hse06_ev": 0.54, "unpaired_electrons": 1, "carriers": "on or beside the defect"}, {"uncorrected_energy_over_this_in_hse06_ev": 1.02, "unpaired_electrons": 1, "carriers": "on or beside the defect"}], "unpaired_electrons_tried_in_either_method": [1], "starts": {"HSE06": 4, "r²SCAN": 19}, "largest_force_ev_per_angstrom": 0.022, "relaxed_positions_of_atoms_that_moved_over_0.15_angstrom": {"O3": [0.55, 7.35, 4.2], "O11": [8.14, -0.77, 7.82], "O13": [8.19, 9.4, 2.64], "O16": [4.04, 0.81, 4.02], "O18": [0.09, 9.21, 2.57], "O22": [3.04, 6.32, 3.83], "O24": [1.33, 5.43, 7.16], "O25": [3.88, 7.02, 0.31], "O26": [11.15, 9.17, -0.17], "O29": [1.52, 7.26, 1.87], "O34": [2.5, 9.88, 0.76], "O36": [9.66, 6.13, 5.83], "O42": [4.84, 4.42, 2.99], "O43": [3.55, 8.46, 6.27], "O46": [1.26, 6.29, 9.99], "O56": [2.18, -1.67, 3.5], "O58": [8.67, 9.73, 10.34], "O59": [2.66, 8.84, 8.92], "O63": [6.16, 2.46, 3.66], "Sc64": [11.17, 5.81, 11.62], "Sc66": [3.37, 10.83, 2.32], "Sc74": [2.17, 10.79, 8.88], "Sc75": [9.27, 8.69, 1.14], "Sc76": [4.34, 7.61, 4.62], "Sc80": [10.72, 6.21, 8.46], "Sc86": [2.2, 7.37, 7.37], "Sc89": [9.5, 5.49, 3.77], "Sc102": [7.12, 8.05, 3.71], "P105": [1.19, 8.21, 3.07]}}, {"charge": "0", "unpaired_electrons": 0, "carriers": "on or beside the defect", "lowest_of_the_charges_tried_at_fermi_levels": "above 3.66 eV and below 4.60 eV", "formation_energy_in_r2scan_ev": 6.56, "bonds_of_the_added_P": "O at 1.60, O at 1.64, O at 1.65, Sc at 2.79 Å", "unpaired_electrons_tried_in_either_method": [0, 2], "starts": {"HSE06": 1, "r²SCAN": 37}, "largest_force_ev_per_angstrom": 0.019, "relaxed_positions_of_atoms_that_moved_over_0.15_angstrom": {"O2": [6.12, 6.31, 5.44], "O3": [0.15, 7.16, 4.13], "O11": [8.01, -0.77, 8.13], "O12": [7.76, 1.11, 4.03], "O13": [7.92, 9.34, 2.9], "O14": [1.62, 1.57, 2.09], "O15": [1.85, 10.57, 7.04], "O16": [4.71, 1.4, 3.54], "O17": [9.74, 4.17, 1.97], "O18": [-0.16, 9.13, 2.49], "O19": [7.08, 4.19, 0.04], "O20": [6.63, 1.15, 6.77], "O21": [6.91, 4.99, 7.77], "O22": [2.76, 6.33, 3.71], "O25": [3.77, 6.91, 0.45], "O28": [6.48, 7.96, 7.71], "O29": [1.18, 7.16, 1.73], "O30": [8.1, 8.32, 5.64], "O31": [10.28, 10.08, 5.34], "O32": [5.12, 7.44, 2.91], "O33": [5.79, 3.57, 5.46], "O34": [2.5, 9.73, 1.2], "O36": [9.65, 6.15, 5.89], "O38": [3.95, 4.26, 0.34], "O39": [10.54, 11.4, 8.33], "O40": [10.61, 1.8, 4.43], "O42": [4.63, 4.26, 2.98], "O43": [3.18, 8.2, 6.04], "O44": [4.02, 1.76, 11.75], "O45": [5.66, 9.11, 10.03], "O46": [1.23, 6.36, 9.93], "O48": [8.86, 7.15, 8.46], "O52": [1.61, 4.26, 1.6], "O54": [7.29, 7.34, 0.59], "O56": [2.83, -0.6, 4.04], "O57": [9.74, 6.69, 1.91], "O58": [9.0, 9.27, 10.55], "O60": [5.8, 9.56, 4.75], "O61": [4.94, 10.17, 7.33], "O63": [7.16, 3.8, 2.39], "Sc64": [11.06, 5.71, 11.64], "Sc66": [3.53, 11.06, 2.38], "Sc70": [5.38, 8.07, 1.03], "Sc72": [6.49, 10.9, 3.07], "Sc73": [3.26, -0.23, 5.92], "Sc75": [8.93, 8.45, 1.5], "Sc76": [3.56, 8.15, 4.06], "Sc78": [0.14, 2.7, 2.91], "Sc80": [10.67, 6.22, 8.49], "Sc83": [6.48, 4.86, 3.96], "Sc84": [7.55, 8.34, 9.47], "Sc85": [4.15, 2.93, 4.61], "Sc86": [2.15, 7.48, 7.53], "Sc92": [9.49, 0.27, 3.62], "Sc95": [6.58, -0.93, 6.54], "Sc96": [8.07, 5.5, 1.27], "Sc97": [5.5, 3.24, 1.33], "Sc99": [3.33, 5.49, 1.98], "Sc100": [4.71, 8.48, 8.38], "Sc101": [2.36, 2.72, 11.16], "Sc102": [6.78, 7.94, 4.09], "Sc104": [0.75, 10.79, 1.02], "P105": [0.97, 8.08, 3.03]}}, {"charge": "−1", "unpaired_electrons": 1, "carriers": "on or beside the defect", "lowest_of_the_charges_tried_at_fermi_levels": "above 4.60 eV", "formation_energy_in_r2scan_ev": 10.18, "correction_included_in_hse06_ev": 0.11, "bonds_of_the_added_P": "O at 1.58, O at 1.63, Sc at 3.01 Å", "atoms_with_most_spin": [{"atom": "P105", "spin": 0.57}], "other_minima": [{"uncorrected_energy_over_this_in_hse06_ev": -0.27, "unpaired_electrons": 1, "carriers": "some trapped elsewhere in the film"}], "unpaired_electrons_tried_in_either_method": [1], "starts": {"HSE06": 2, "r²SCAN": 33}, "largest_force_ev_per_angstrom": 0.026, "relaxed_positions_of_atoms_that_moved_over_0.15_angstrom": {"O3": [1.37, 7.5, 5.52], "O6": [0.04, 7.92, 7.78], "O8": [7.61, 6.34, 3.22], "O11": [8.01, -0.73, 8.21], "O12": [7.73, 1.21, 4.04], "O13": [7.84, 9.39, 2.92], "O14": [1.61, 1.5, 2.11], "O16": [4.52, 1.24, 3.76], "O17": [9.68, 4.17, 1.99], "O19": [7.09, 4.22, -0.02], "O21": [6.92, 4.93, 7.68], "O22": [2.54, 6.19, 3.62], "O24": [1.42, 5.49, 7.32], "O25": [3.73, 6.89, 0.51], "O29": [1.06, 7.26, 1.62], "O30": [8.17, 8.3, 5.65], "O31": [10.29, 10.1, 5.29], "O32": [4.98, 7.5, 3.06], "O33": [5.74, 3.59, 5.42], "O34": [2.51, 9.72, 1.16], "O36": [9.83, 6.2, 5.73], "O38": [3.91, 4.23, 0.29], "O40": [10.61, 1.83, 4.41], "O42": [4.58, 4.21, 2.95], "O43": [3.71, 8.33, 6.27], "O44": [4.03, 1.75, 11.85], "O45": [5.6, 9.07, 10.05], "O46": [1.24, 6.28, 10.03], "O48": [8.7, 6.89, 8.54], "O52": [1.55, 4.17, 1.58], "O54": [7.21, 7.33, 0.63], "O56": [2.74, -0.83, 4.05], "O57": [9.7, 6.7, 1.98], "O58": [8.97, 9.17, 10.55], "O60": [5.89, 9.72, 4.84], "O61": [5.04, 10.29, 7.41], "O63": [7.11, 3.89, 2.35], "Sc64": [11.05, 5.7, 11.69], "Sc65": [3.1, 5.21, 9.54], "Sc66": [3.48, 10.95, 2.44], "Sc70": [5.29, 8.07, 1.11], "Sc71": [7.46, 2.47, 5.5], "Sc72": [6.45, 10.94, 3.12], "Sc73": [3.54, -0.2, 5.79], "Sc75": [8.81, 8.44, 1.53], "Sc76": [3.29, 7.94, 4.32], "Sc77": [8.19, 4.57, 9.18], "Sc78": [0.15, 2.72, 2.86], "Sc79": [10.13, 9.54, 8.93], "Sc80": [10.71, 6.19, 8.58], "Sc83": [6.37, 4.9, 3.94], "Sc84": [7.48, 8.29, 9.49], "Sc85": [4.08, 2.94, 4.63], "Sc86": [2.13, 7.51, 7.36], "Sc87": [1.52, 5.52, 5.17], "Sc89": [9.45, 5.55, 3.77], "Sc92": [9.44, 0.34, 3.61], "Sc95": [6.67, -0.9, 6.59], "Sc96": [8.02, 5.5, 1.27], "Sc97": [5.49, 3.27, 1.23], "Sc99": [3.26, 5.41, 1.96], "Sc101": [2.39, 2.63, 11.12], "Sc102": [6.7, 7.98, 4.16], "Sc104": [0.74, 10.79, 1.01], "P105": [0.63, 8.06, 2.93]}}]}